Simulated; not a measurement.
{"formula": "CaCl2·6H2O", "space_group": "P321", "property": "spin–orbit splittings at the band edges", "method": {"name": "r²SCAN with spin–orbit coupling", "program": "dft", "known_error": "In our tests on 11 semiconductors with no atom heavier than tellurium, r²SCAN's split-off energies were typically 5% under the measured ones (in Carrier and Wei, arXiv:cond-mat/0403409), while its gaps are usually too narrow, and its spin splittings have had only one test against measurement (Sakano et al., arXiv:1205.3005)."}, "notes": ["The bands, and so the gap, were made self-consistent with spin–orbit coupling, with no atom moved.", "The remaining notes are on the crystal's structure and ground state.", "The gap in r²SCAN+rVV10 is typically 20 to 30% too narrow, by our tests."], "values": {"r²SCAN_gap_without_the_coupling_eV": 5.56, "r²SCAN_gap_with_the_coupling_eV": 5.56, "valence_top_at": "Γ", "conduction_bottom_at": "Γ", "valence_spin_splitting_meV": 0, "valence_spin_splitting_coefficient_α_eV_Å": "under 0.05", "conduction_spin_splitting_meV": 0, "conduction_spin_splitting_coefficient_α_eV_Å": "under 0.05"}, "structure": {"cell": {"a": 7.796, "c": 3.835}, "sites": [["Ca", "1a", 0, 0, 0], ["O", "3e", 0.3126, 0, 0], ["O", "3f", 0.7867, 0, 0.5], ["H", "6g", 0.0997, 0.4374, 0.8975], ["H", "6g", 0.1137, 0.7674, 0.4731], ["Cl", "2d", "1/3", "2/3", 0.5659]], "relaxed_in": "r²SCAN+rVV10", "starting_structure": "a measured one from the Crystallography Open Database"}, "ground_state": {"method": "r²SCAN+rVV10", "program": "dft", "energy_above_hull_meV_per_atom": 0, "magnetic_order": "none"}, "notes_on_the_results": {"notes": ["Without the coupling, neither edge is a threefold level that lies clear of the other bands, so no split-off energy is given.", "Spins at the valence edge: the band's two branches lie within 1 meV of each other. Near Γ they have no splitting that is linear in k, or one with a coefficient under 0.05 eV Å. The fit gives about 0.006, which is too small to be resolved here.", "Spins at the conduction edge: the band's two branches lie within 1 meV of each other. Near Γ they have no splitting that is linear in k, or one with a coefficient under 0.05 eV Å."]}, "run_times": {"this_property": ["r²SCAN single point, 2 runs (21 atoms): 7 s (45 k-points) and 17 s (250 k-points) on 4 vCPUs (AMD EPYC).", "r²SCAN single point with band energies (21 atoms, 45 k-points, bands at 65 k-points): 8 s on 16 vCPUs (AMD EPYC).", "r²SCAN single point with band energies (21 atoms, 45 k-points, bands at 3 k-points): 9 s on 4 vCPUs (AMD EPYC).", "r²SCAN+SOC single point with band energies (21 atoms, 45 k-points, with a search for the band edges over many further k-points): 22 s on 16 vCPUs (AMD EPYC).", "Together these used 10 vCPU-minutes."]}}